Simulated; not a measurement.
{"formula": "La8Rh3Ir2", "space_group": "C2/m", "property": "electric field gradients and quadrupole couplings", "method": {"name": "r²SCAN", "program": "dft", "known_error": "These runs use the DFT code's usual PAW data, as the ground state did."}, "notes": ["The gradients are for atoms at rest. Vzz is the tensor's principal value of largest size. A coupling is the size of eQVzz/h, for the isotope's tabulated quadrupole moment Q (Stone, IAEA, INDC(NDS)-0833, 2021). A site's number counts its element's sites in the structure's order.", "Spin–orbit coupling is left out, which can move the gradients at and beside Ir. In our tests it moved some heavy elements' by next to nothing, and Bi's in Bi₂Se₃ by over half.", "The gradients are those of the magnetic state, whose order, uneven filling of the orbitals or slight distortion can give a site a gradient or an asymmetry that the structure's symmetry forbids. Where it makes a site's atoms differ, the largest is given. An NQR line leaves out the hyperfine field of that order, which would split it."], "caution": "Some of these results are doubtful; see the notes after them.", "values": {"sites": {"La1": {"Vzz_1e21_V_per_m2": -5.62, "asymmetry": 0.61, "isotope": "139La", "quadrupole_coupling_size_MHz": 28.0, "highest_NQR_line_MHz": 5.77}, "La2": {"Vzz_1e21_V_per_m2": 3.12, "asymmetry": 0.62, "isotope": "139La", "quadrupole_coupling_size_MHz": 15.5, "highest_NQR_line_MHz": 3.19}, "La3": {"Vzz_1e21_V_per_m2": -4.84, "asymmetry": 0.8, "isotope": "139La", "quadrupole_coupling_size_MHz": 24.1, "highest_NQR_line_MHz": 4.81}, "Rh1": {"Vzz_1e21_V_per_m2": 1.41, "asymmetry": 0.54}, "Rh2": {"Vzz_1e21_V_per_m2": -1.84, "asymmetry": 0.94}, "Ir": {"Vzz_1e21_V_per_m2": -4.16, "asymmetry": 0.78, "Vzz_axis": "at 70° to its shortest bond (to La)", "isotope": "191Ir", "quadrupole_coupling_size_MHz": 82.0, "highest_NQR_line_MHz": 45.0}}}, "structure": {"cell": {"a": 14.589, "b": 8.452, "c": 7.099, "beta": 110.18}, "sites": [["La", "4i", 0.1175, 0, 0.7436], ["La", "4i", 0.3765, 0, 0.2855], ["La", "8j", 0.1269, 0.2347, 0.2675], ["Rh", "2a", 0, 0, 0], ["Rh", "4h", 0, 0.2539, 0.5], ["Ir", "4i", 0.2553, 0, 0.5273]], "relaxed_in": "r²SCAN", "starting_structure": "a calculated one from the Alexandria database"}, "ground_state": {"method": "r²SCAN", "program": "dft", "energy_above_hull_meV_per_atom": 23, "magnetic_order": "ferromagnetic", "kind_of_order_is_decided_in_this_method": false}, "notes_on_the_results": {"notes": ["The gradient at Ir is less sure than the known error says.", "At La1, La2, La3, Rh1 and Rh2, a coarser mesh of k-points may change the gradient by up to a quarter, or by 0.04 × 10²¹ V/m² where it is small.", "Where the asymmetry is near 1, Vzz's sign and axis say little.", "The remaining notes are on the crystal's structure and ground state.", "DFT often gives a metal weak moments that the real one lacks, so this one's may not be real."]}, "run_times": {"this_property": ["r²SCAN single point with electric field gradients (13 atoms, 512 k-points, spin-polarised): 13 min on 16 vCPUs (Intel Xeon).", "r²SCAN single point with electric field gradients on a coarser k-mesh as a check (13 atoms, 216 k-points, spin-polarised): 4.2 min on 16 vCPUs (Intel Xeon).", "Together these used 4.7 vCPU-hours."]}}